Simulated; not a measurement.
{"formula": "NiPt", "space_group": "Pmmm", "property": "Bader charges", "method": {"name": "r²SCAN, with Bader's analysis of the density", "program": "our DFT code", "known_error": "In our tests on over 100 crystals, our DFT code's and VASP's mean charges of an element differed by 0.01 e in the median, and by about 0.3 e at most, in perchlorates, where our DFT code's match a calculation with all the electrons."}, "notes": ["Sites are numbered by element in the order of the structure's list, and are given only where an element's atoms differ by 0.05 e or more.", "A Bader charge is not an oxidation state: in a salt it's usually smaller, and in an alloy it also counts how the atoms share the space.", "Our own script averages the atoms' charges, and gives any maximum of the density on a bond between two like atoms of a non-metal or metalloid to those atoms.", "Electrons between the atoms, as in an electride, count as an atom's unless the density has a maximum there.", "The values leave out spin–orbit coupling.", "The remaining notes are on the crystal's structure and ground state.", "r²SCAN can give a metal moments that are too large, or that the real one lacks, and can choose the wrong order."], "caution": "The crystal's structure or ground state is in some doubt; see the notes after the results.", "values": {"mean_charges_e": {"Ni": 0.34, "Pt": -0.34}, "charges_of_unlike_sites_e": {"Ni1": 0.41, "Ni2": 0.46, "Ni3": 0.29, "Ni4": 0.31}, "mean_basin_volumes_Å3": {"Ni": 10.3, "Pt": 16.1}}, "structure": {"cell": {"a": 3.692, "b": 5.355, "c": 8.02}, "sites": [["Ni", "1a", 0, 0, 0], ["Ni", "1e", 0, 0.5, 0], ["Ni", "2p", 0.5, 0.2353, 0.5], ["Ni", "2q", 0, 0, 0.3435], ["Pt", "2r", 0, 0.5, 0.3399], ["Pt", "4v", 0.5, 0.2446, 0.1682]], "relaxed_in": "r²SCAN", "starting_structure": "a calculated one from the Alexandria database"}, "ground_state": {"method": "r²SCAN", "program": "our DFT code", "energy_above_hull_meV_per_atom": 63, "magnetic_order": "ferromagnetic"}, "notes_on_the_results": {"notes": ["The remaining notes are on the crystal's structure and ground state.", "The crystal lies 63 meV per atom above another structure of this formula, one from the Materials Project in space group P4/mmm."]}, "run_times": {"this_property": ["Our DFT code, r²SCAN single point with Bader charges (12 atoms, 550 k-points, spin-polarised): 1.9 min on 16 vCPUs (Intel Xeon)."]}}